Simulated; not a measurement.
{"formula": "Hg2As3Br", "space_group": "C2/c", "property": "band gap under pressure", "method": {"name": "r²SCAN+rVV10, from cells of slightly less and more volume with the shape and atoms relaxed, at 0 K", "program": "dft", "known_error": "In our tests of r²SCAN on nine mostly stiff crystals without moments, the gap's dE/d ln V was on average 1.0 eV from the measured one and its dE/dP 7 meV per GPa, though a soft crystal's error per GPa can be many times that."}, "notes": ["The slopes leave out spin–orbit coupling, which can change them.", "The remaining notes are on the crystal's structure and ground state.", "Without spin–orbit coupling, a narrow gap in r²SCAN+rVV10 of a compound of Sb, Te, Hg or Tl can be too wide as well as too narrow."], "caution": "Some of these results are doubtful; see the notes after them.", "structure": {"cell": {"a": 8.121, "b": 9.32, "c": 8.171, "beta": 99.25}, "sites": [["Hg", "8f", 0.2213, 0.1321, 0.1538], ["As", "4e", 0, 0.295, 0.25], ["As", "8f", 0.1292, 0.4387, 0.4855], ["Br", "4e", 0, 0.8653, 0.25]], "relaxed_in": "r²SCAN+rVV10", "starting_structure": "a calculated one from the Materials Project"}, "values": {"gap_slope_with_pressure_meV_per_GPa": -10.7, "gap_slope_with_log_volume_eV": 0.48, "least_direct_gap_slope_with_log_volume_eV": -1.43, "hydrostatic_bulk_modulus_GPa": 45.3}, "ground_state": {"method": "r²SCAN+rVV10", "program": "dft", "energy_above_hull_meV_per_atom": 0, "band_gap_eV": 1.17, "band_gap_with_spin_orbit_eV": 1.16, "magnetic_order": "none"}, "notes_on_the_results": {"notes": ["With 2% less and more volume (steps of 0.02 in ln V), and the shape and atoms relaxed, the pressure changes by +0.96 and −0.86 GPa, which is a bulk modulus of 45.3 GPa. Each 1% of volume changes a by 0.27%, b by 0.25% and c by 0.43%, and the angles too.", "The r²SCAN+rVV10 gap changes by −11 meV when squeezed and by +8 meV when stretched, so dE/d ln V is 0.48 eV and dE/dP is −10.7 meV per GPa.", "The least direct gap changes by +29 meV when squeezed and by −28 meV when stretched, so its dE/d ln V is −1.43 eV and its dE/dP is 31.6 meV per GPa.", "A slope of under 1 eV in the volume is within the method's error, so even its sign is unsure.", "The remaining notes are on the crystal's structure and ground state.", "Learned potentials relaxed some other structures of this formula and put them higher, and DFT didn't calculate them, so one may still be lower."]}, "run_times": {"this_property": ["r²SCAN+rVV10 relaxation in a fixed cell, 9 runs (12 atoms, 147 k-points): from 17 s (4 steps) to 30 s (6 steps) on 16 vCPUs (AMD EPYC), summing to 3.4 min.", "r²SCAN+rVV10 single point with band energies, 3 runs (12 atoms, 32 k-points): from 9 s (bands at 61 k-points) to 12 s (bands at 63 k-points) on 16 vCPUs (AMD EPYC), summing to 31 s.", "Together these used 62 vCPU-minutes."]}}